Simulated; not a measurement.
{"formula": "C3H5N5", "space_group": "P2_1/c", "property": "relaxed structure and formation energy", "method": {"name": "r²SCAN+rVV10", "program": "dft", "known_error": "On molecular and organic crystals with hydrogen in our tests, none with a Hubbard U, it put 14 formation energies 0.1 eV per atom below their measured enthalpies, and made volumes 5% too small, on average. Its competing phases and elements may have used any of our builds. Put on one zero, their energies agreed within 0.13 meV per atom in nine of ten, but about one magnetic run in fifty ended in another state."}, "notes": ["The hull is built from a list of measured and predicted phases of these elements, in the same method. Most of those were relaxed by a learned potential and then loosely by DFT, which in a few left the potential's cell as it was.", "The formation energy leaves out zero-point energy, which matters with so much hydrogen, and in our tests those of compounds rich in N–H bonds lay 0.06 to 0.19 eV per atom below their measured enthalpies.", "The cohesive energy is relative to free atoms, and not to free molecules.", "An organic compound can lie far above the hull and still keep, since its bonds change only over high barriers.", "The groups are judged by their atoms' distances, and leave out bonds to metals.", "A label such as C1 counts that element's sites, in the structure's order.", "The formation energy is relative to graphite, H₂ molecules and N₂ molecules.", "In a crystal of molecules, the gap in r²SCAN+rVV10 was typically 35 to 45% narrower than by G₀W₀ in our tests."], "values": {"formation_energy_eV_per_atom": 0.077, "energy_above_hull_meV_per_atom": 299, "cohesive_energy_eV_per_atom": 4.45, "band_gap_eV": 3.83, "gap_is_direct": true, "least_direct_gap_eV": 3.83, "density_g_per_cm3": 1.65, "volume_Å3_per_atom": 8.6, "magnetic_order": "none", "covalent_groups_of_non_metals_per_formula_unit": {"C3H5N5": 1}, "dimensions_of_bonding": 0, "is_polar": false, "nearest_neighbours_Å": {"H–N": 1.03, "C–H": 1.09, "N–N": 1.29, "C–N": 1.33}, "neighbours": {"C1 and C2": "2 H at 1.09 Å (109 to 110° apart), 1 N at 1.46 to 1.48 Å and 1 C at 1.56 Å (N–C–C 99 to 105°)", "C3": "3 N (1 at 1.33 and 2 at 1.34 Å)", "H1, H2, H3 and H4": "1 C at 1.09 Å", "H5": "1 N at 1.03 Å, facing 1 N at 1.91 Å (N–H···N 159°)", "N1 and N3": "2 N at 1.29 to 1.37 Å (106 to 112° apart)", "N2": "2 C at 1.34 and 1.46 Å and 1 N at 1.34 Å", "N4": "1 C at 1.33 Å and 1 N at 1.37 Å (C–N–N 104°)", "N5": "1 H at 1.03 Å and 2 C at 1.34 and 1.48 Å (C–N–C 107°)"}, "lowest_mixture_of_other_formulas": [{"formula": "C3H6N6", "space_group": "P2_1/c", "share_of_atoms": 0.962, "formation_energy_eV_per_atom": -0.23}, {"formula": "C", "share_of_atoms": 0.038}], "energy_above_that_mixture_meV_per_atom": 299}, "measured": ["Measured at 295 K: a = 7.447 Å, b = 6.810 Å, c = 10.297 Å and β = 111.99° (Journal of Organic Chemistry, 2006; COD 4021469). The relaxed volume is 7.6% smaller. In the measured cell, the relaxed fractional coordinates put every atom but H within 0.10 Å of its measured place, and every H within 0.26 Å. A measured place of H is often rough, above all where it was found with X-rays, which hardly see H and put it too near the atom that it is bonded to.", "Measured: volume 9.31 Å³/atom (295 K, diffraction)."], "structure": {"cell": {"a": 7.07, "b": 6.71, "c": 10.103, "beta": 111.02}, "sites": [["C", "4e", 0.1444, 0.1107, 0.337], ["C", "4e", 0.2457, 0.1992, 0.9206], ["C", "4e", 0.3333, 0.0384, 0.5731], ["H", "4e", -0.018, 0.1284, 0.2826], ["H", "4e", 0.1328, 0.1048, 0.9401], ["H", "4e", 0.2134, 0.0602, 0.2619], ["H", "4e", 0.3243, 0.1135, 0.8644], ["H", "4e", 0.4548, 0.1849, 0.1432], ["N", "4e", 0.1542, 0.7223, 0.9714], ["N", "4e", 0.1915, 0.5299, 0.9543], ["N", "4e", 0.2662, 0.7345, 0.6004], ["N", "4e", 0.3819, 0.6061, 0.1691], ["N", "4e", 0.3919, 0.2245, 0.5566]], "relaxed_in": "r²SCAN+rVV10", "before_relaxation": {"source": "a measured one from the Crystallography Open Database", "space_group": "P2_1/c", "cell": {"a": 7.447, "b": 6.81, "c": 10.297, "beta": 111.99}, "sites": [["C", "4e", 0.1563, 0.1107, 0.3408], ["C", "4e", 0.2565, 0.206, 0.9243], ["C", "4e", 0.3285, 0.0348, 0.5741], ["H", "4e", 0.0185, 0.1314, 0.2911], ["H", "4e", 0.1625, 0.1176, 0.9373], ["H", "4e", 0.2145, 0.0697, 0.2752], ["H", "4e", 0.3274, 0.1363, 0.8766], ["H", "4e", 0.445, 0.21, 0.135], ["N", "4e", 0.1527, 0.7167, 0.9706], ["N", "4e", 0.1952, 0.5279, 0.9553], ["N", "4e", 0.2559, 0.7392, 0.5986], ["N", "4e", 0.3695, 0.6052, 0.1688], ["N", "4e", 0.3894, 0.2162, 0.5599]]}}, "notes_on_the_results": {"notes": ["DFT reaches this structure both by itself and after a learned potential has taken the relaxation's first steps. No distortion of lower symmetry was looked for, except any that an order of spins or orbitals brings, so the crystal may be unstable against one.", "Its volume ends 8% smaller than in the measured structure from which it began. The calculation leaves out thermal and zero-point expansion.", "The strongest bonds, judged by their lengths, form separate C₃H₅N₅ groups, and the shortest contact between those is H–N at 1.91 Å. Between atoms other than H it is N–N at 2.89 Å.", "Another structure of this formula, a measured one (COD 2214190) in space group P2_1/c too, made of separate C₃H₅N₅ molecules whose atoms are bonded differently, lies 251 meV per atom below the crystal. That structure has a formation energy of −0.174 eV per atom and 8.4 Å³ per atom, and is listed with 52 atoms in its primitive cell. On its own mesh of k-points, that structure's gap is 3.9 eV in r²SCAN+rVV10.", "No moments survive from a start with parallel spins.", "The band gap is direct, at Γ."]}, "run_times": {"relaxation_and_ground_state": ["The learned potential PET-MAD, first guess at the structure, which DFT may not use (52 atoms): 29 s on 4 vCPUs (AMD EPYC).", "r²SCAN+rVV10 single point, 2 runs (52 atoms, 24 k-points, spin-polarised): 9 to 13 s each on 16 vCPUs (AMD EPYC).", "r²SCAN+rVV10 relaxation, 5 runs (52 atoms): from 8 s (24 k-points, 2 steps) to 33 s (24 k-points, 17 steps) on 16 vCPUs (AMD EPYC), summing to 79 s.", "r²SCAN+rVV10 single point with band energies, 2 runs (52 atoms, 24 k-points): 7 s (bands at 5 k-points) and 14 s (bands at 73 k-points) on 16 vCPUs (AMD EPYC).", "Together these used 34 vCPU-minutes."]}}